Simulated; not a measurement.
{"formula": "La4Ni3O10", "space_group": "Cmce", "property": "relaxed structure and ground state", "method": {"name": "AM05", "program": "VASP 6.6.1", "in_general": "The crystal is relaxed with density functional theory in VASP, a plane-wave PAW code, using AM05, a GGA functional, with spin. DFT starts from a learned potential's guess (PET-MAD or PET-OMat) where that lies near the starting structure, and from the starting structure too where the guess goes far. A few collinear magnetic orders are tried wherever a moment survives, and the relaxation keeps the starting symmetry unless such an order lowers it. All this is at 0 K, for perfectly ordered crystals, without zero-point energy, spin–orbit coupling, a Hubbard U or long-range dispersion forces. VASP gives the energies, forces and stresses, and our own optimiser moves the atoms and the cell, with the stress corrected for the finite cutoff."}, "structure": {"cell": {"a": 5.362, "b": 27.37, "c": 5.436}, "sites": [["La", "8f", 0, 0.0671, 0.5013], ["La", "8f", 0, 0.1979, 0.4905], ["Ni", "4a", 0, 0, 0], ["Ni", "8f", 0, 0.1397, 0.9983], ["O", "8e", 0.25, 0.0063, 0.25], ["O", "8e", 0.25, 0.1342, 0.25], ["O", "8e", 0.25, 0.3554, 0.25], ["O", "8f", 0, 0.0704, 0.9539], ["O", "8f", 0, 0.2154, 0.0311]], "relaxed_in": "AM05", "starting_structure": "a measured one from the Crystallography Open Database", "before_relaxation": {"space_group": "Cmce", "cell": {"a": 5.413, "b": 27.96, "c": 5.462}, "sites": [["La", "8f", 0, 0.0674, 0.4985], ["La", "8f", 0, 0.1997, 0.4908], ["Ni", "4a", 0, 0, 0], ["Ni", "8f", 0, 0.138, 0.9963], ["O", "8e", 0.25, 0.0057, 0.25], ["O", "8e", 0.25, 0.1338, 0.25], ["O", "8e", 0.25, 0.3549, 0.25], ["O", "8f", 0, 0.0689, 0.9553], ["O", "8f", 0, 0.2147, 0.0301]]}}, "values": {"volume_Å3_per_atom": 11.73, "density_g_per_cm3": 7.43, "band_gap_eV": 0.0, "magnetic_order": "none"}, "measured": ["Measured at an unlisted temperature: a = 5.413 Å, b = 27.960 Å and c = 5.462 Å (Ling et al., Journal of Solid State Chemistry 152, 517, 2000; COD 1521522). The relaxed volume is 3.5% smaller. In the measured cell, the relaxed fractional coordinates put every atom within 0.05 Å of its measured place."], "notes_on_the_results": {"notes": ["Relaxed La₄Ni₃O₁₀: space group Cmce, 34 atoms in the primitive cell, 11.73 Å³ per atom, 7.43 g/cm³", "Neighbours: La1 has 12 O at 2.46 to 2.98 Å [LaO₁₂ cuboctahedron]. La2 has 9 O at 2.38 to 2.98 Å. Ni1 and Ni2 have 6 O at 1.91 to 2.08 Å [NiO₆ octahedron]. O1 and O2 have 2 Ni at 1.92 Å (170 to 171° apart) and 4 La at 2.54 to 2.77 Å. O3 has 2 Ni at 1.91 Å (172° apart) and 4 La (2 at 2.43 and 2 at 2.85 Å). O4 has 2 Ni at 1.91 and 1.94 Å (165° apart) and 4 La (1 at 2.46, 2 at 2.69 and 1 at 2.98 Å). O5 has 1 Ni at 2.08 Å and 5 La at 2.38 to 2.98 Å. The shortest La–Ni distance is 3.11 Å, La–La 3.58 Å and Ni–Ni 3.80 Å.", "DFT ends in this structure both from the starting structure and from a learned potential's guess.", "Elemental O couldn't be calculated in AM05, so there is no formation energy.", "Magnetism: no moments. No lower state came from starting with parallel or opposed spins. The first, coarse run had moments, which died in the relaxation.", "Band gap (AM05): none, so it is a metal. The density of states at the Fermi level, averaged over about 0.1 eV, is 0.27 per eV per atom."]}, "run_times": {"this_calculation": ["The learned potential PET-OMat, first guess at the structure, which DFT may not use (34 atoms): 14 s on 4 vCPUs (AMD EPYC).", "VASP, AM05 single point, 10 runs: from 5.1 min (34 atoms, 48 k-points, light settings) to 80 min (34 atoms, 20 k-points, spin-polarised, light settings) on 32 vCPUs, summing to 4.6 h.", "The learned potential PET-OMat, finite-difference Hessian to precondition DFT's relaxation, 3 runs (34 atoms): 12 to 16 s each on 4 vCPUs, summing to 40 s.", "VASP, AM05 relaxation, 3 runs (34 atoms): from 80 min (20 k-points, 9 steps) to 5.7 h (60 k-points, spin-polarised, 10 steps) on 32 vCPUs, summing to 9.9 h.", "VASP, AM05 single point with band energies (34 atoms, 100 k-points, bands at 82 k-points): 42 min on 32 vCPUs (Intel Xeon).", "Together these used 486 vCPU-hours."]}}